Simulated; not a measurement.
{"formula": "Ta2O5", "space_group": "C2/c", "property": "point defect", "of": {"defect": "Au on Ta's site"}, "method": {"name": "HSE06 supercell at one k-point, with the atoms relaxed from where r²SCAN left them after a search in PBEsol, and corrected for its size, with r²SCAN's changes of energy in a larger supercell of 168 atoms", "program": "VASP 6.6.1, with our DFT code for the band gap and the permittivities, and pydefect 0.10.1 for the correction", "known_error": "Twelve levels of V to Ni in five semiconductors, none an oxide or halide, lay 0.2 eV too near the valence band on average and up to 0.75; those tests had no larger supercell, no relaxation in the hybrid and no 4d or 5d guest. This method failed a later check on impurities of many sorts, though it would have passed without the cases in Ge. It missed 11 of 52 measured levels, and we allowed at most a fifth. With each missed one put at a band edge, it was off by 17% of the gap on average, and a guess of mid-gap by 24%. That leaves out 54 more, which it hadn't settled or hadn't been run for. Of the 33 in hosts other than Ge it missed 2, and was off by 9%, against that guess's 24%."}, "notes": ["Charges from +4 to −4 were calculated, in a supercell of 70 atoms whose images lie 9.7 Å apart. There, at one mean-value k-point, away from Γ, VASP relaxed 97 defect structures with PBEsol, and then, with r²SCAN, the best at each charge that the defect held. A relaxation stops, often at its first step in the second functional, once it is predicted to gain under 4 meV more in the first or 8 meV in the second, and that gain is counted. One that runs out of steps may have up to 50 meV left. The size correction (after Kumagai and Oba) uses a static permittivity of 20 to 47 by axis.", "Where Au has a partly filled d or f shell, its levels are less sure, since its starting structures and spins come from semilocal functionals, and a hybrid too can misplace such a shell.", "Each charge's spin was chosen at a k-point that splits degenerate levels, and in PBEsol unless another came close there, so a higher one may be the true one. Only the nearest neighbours are listed, so longer bonds may be left out.", "Spin–orbit coupling is left out, though it is strong in the 5d shell of Au, so any level or spin that involves that shell is less sure.", "The remaining notes are on the crystal's structure and ground state.", "In a wide-gap oxide of Ti, V, Nb, Ta, Mo or W, the gap in r²SCAN is typically 0 to 15% below the measured edge of absorption, by our tests."], "caution": "Some of these results are doubtful; see the notes after them.", "values": {"host_band_gap_eV": 4.7, "stable_charges": null, "transition_levels": [{"charges": "+3/+2", "above_valence_band_eV": null, "below_conduction_band_eV": null}, {"charges": "+2/+1", "above_valence_band_eV": null, "below_conduction_band_eV": null}, {"charges": "+1/0", "above_valence_band_eV": 0.95, "below_conduction_band_eV": 3.75}, {"charges": "0/-1", "above_valence_band_eV": 2.0, "below_conduction_band_eV": 2.7}, {"charges": "-1/-2", "above_valence_band_eV": 2.08, "below_conduction_band_eV": 2.63}, {"charges": "-2/-3", "above_valence_band_eV": 3.15, "below_conduction_band_eV": 1.55}, {"charges": "-3/-4", "above_valence_band_eV": 3.32, "below_conduction_band_eV": 1.39}], "capture_of_a_carrier": {"charge_before": -1, "captures": "electron", "zero_phonon_line_eV": 2.63, "relaxation_energy_eV": 1.16, "mean_phonon_energy_meV": 73, "huang_rhys_factor": 15.8, "classical_barrier_to_nonradiative_capture_eV": 0.46, "emission_peak_if_radiative_eV": 1.47, "emission_width_at_300_K_eV": 0.73}}, "structure": {"cell": {"a": 12.82, "b": 4.867, "c": 5.534, "beta": 103.83}, "sites": [["Ta", "8f", 0.1403, 0.2463, 0.2653], ["O", "4e", 0, 0.1032, 0.25], ["O", "8f", 0.1103, 0.4452, 0.975], ["O", "8f", 0.2049, 0.0707, 0.6276]], "relaxed_in": "r²SCAN", "starting_structure": "a calculated one from the Open Quantum Materials Database"}, "ground_state": {"method": "r²SCAN", "program": "our DFT code", "energy_above_hull_meV_per_atom": 0, "magnetic_order": "none"}, "notes_on_the_results": {"notes": ["VASP then relaxed the perfect cell and eight of the defect's structures in HSE06, on the same lattice. The perfect cell's atoms moved by up to 0.04 Å, which gained 0.08 eV, and the defect's structures were given the same moves beforehand. The valence-band top is the perfect cell's highest level, moved by r²SCAN's step from its k-point to the true top. The gap of 4.70 eV is HSE06's by our DFT code on r²SCAN's structure, plus the 0.01 eV by which relaxing widened it at the cell's k-point. These values leave out spin–orbit coupling, which narrows the ground state's gap by 0.04 eV.", "The study in r²SCAN has these doubts. The closed shell at a charge of +2 came out unstable beside a stable open one, from whose structure it wasn't started. So a lower form or spin of it may have been missed, and its energy and levels aren't settled. The hybrid started only from its structures, so a level beside a charge of +2 isn't settled here either.", "With r²SCAN, VASP also relaxed the states that are stable or nearly so in a larger supercell, of 168 atoms whose images lie 12.8 Å apart, and corrected them likewise. That changed their energies by +0.39 eV at +3, +0.17 eV at +2, +0.06 eV at +1, +0.01 eV at 0, +0.02 eV at −1, +0.07 eV at −2, +0.16 eV at −3 and +0.20 eV at −4. HSE06 wasn't run in that cell, and its energies at those charges are given the same changes. A still larger cell might move a level by up to as much again, either way.", "As the Fermi level rises through the gap, the defect's charge seems to go from +3 to +2, then +1, then 0, then −1, then −2, then −3, then −4. (+3/+2) isn't settled, and came out 0.37 eV above the valence-band top and 4.33 eV below the conduction-band bottom. (+2/+1) isn't settled, and came out 0.58 eV above the valence-band top and 4.13 eV below the conduction-band bottom. (+1/0) lies 0.95 eV above the valence-band top and 3.75 eV below the conduction-band bottom. (0/−1) lies 2.00 eV above the valence-band top and 2.70 eV below the conduction-band bottom. (−1/−2) lies 2.08 eV above the valence-band top and 2.63 eV below the conduction-band bottom. (−2/−3) lies 3.15 eV above the valence-band top and 1.55 eV below the conduction-band bottom. (−3/−4) lies 3.32 eV above the valence-band top and 1.39 eV below the conduction-band bottom.", "Counting from the valence-band top, the study from r²SCAN's energies, in HSE06's gap of 4.69 eV on r²SCAN's structure, has (+3/+1) at 0.38 eV; (+1/0) at 0.98 eV; (0/−1) at 2.14 eV; (−1/−2) at 2.29 eV; (−2/−3) at 3.18 eV; (−3/−4) at 3.29 eV. Not all of that study's levels are settled.", "At a charge of −2, it has 4 O at 1.95 to 2.04 Å, where Ta had 6 O at 1.83 to 2.15 Å (of which 2 O are now 2.42 to 2.47 Å away). At a charge of −3, with one unpaired electron and 60% of the atoms' spin on one Au, it has 6 O at 2.06 to 2.50 Å, where Ta had 6 O at 1.83 to 2.15 Å. At a charge of −1, with one unpaired electron and 65% of the atoms' spin on one Au and one O, it has 6 O at 1.95 to 2.22 Å, where Ta had 6 O at 1.83 to 2.15 Å. At a charge of −4, it has 3 O at 2.02 to 2.38 Å, where Ta had 6 O at 1.83 to 2.15 Å (of which 3 O are now 2.56 to 3.23 Å away), and lies 1.0 Å off the site, and one O atom has moved 1.1 Å away from the defect's site. At a charge of 0, it has 6 O at 1.94 to 2.02 Å, where Ta had 6 O at 1.83 to 2.15 Å.", "The defect's own relaxation in HSE06 gained 0.25 eV at +3, 0.04 eV at +2, 0.03 eV at +1, 0.01 eV at 0, 0.01 eV at −1, 0.01 eV at −2, 0.01 eV at −3 and 0.02 eV at −4.", "At a charge of −1 the defect can capture an electron from the conduction-band bottom, which frees 2.63 eV. The atoms then move, by 2.3 amu^½ Å in mass-weighted distance, and give 1.16 eV to phonons, so the emission peaks at 1.47 eV. Of that relaxation, 0.31 eV is the correction for the cell's size, mostly for the ions' polarisation beyond it. The motion and its forces are only those within the cell. By the forces that set off that motion, the phonons' mean energy is 73 meV, and so the Huang–Rhys factor is 16. That makes the band 0.69 eV wide at half its height in the cold, and 0.73 eV at 300 K. The two states' parabolas cross 0.46 eV up, which is the classical barrier to capture without light. Any error in HSE06's gap passes into these energies. Stiff modes rule the phonons' mean energy, so the Huang–Rhys factor is a lower bound. This isn't the light of a transition within Au's own d or f shells, which wasn't calculated. In our one test, HSE06 put the emission of C in GaN 0.6 eV too low.", "The charges −1 and −3 are stable by 0.08 eV at most, which is within this method's error, so they may not all be stable. In such a compound of Ta, HSE06's gap may be too wide as well as too narrow, and the levels' depths err with it.", "This defect has no settled list of stable charges in r²SCAN, HSE06 or DD-RSH-CAM, so the functionals aren't compared on those, or on whether it has donor or acceptor levels. Of the levels that can be compared, (+1/0) differs most: r²SCAN, HSE06 and DD-RSH-CAM put it 21%, 20% and 35% of the way up their gaps, and differ by 15% of the gap. Levels that aren't settled in r²SCAN, HSE06 or DD-RSH-CAM are left out of this comparison, and the functionals may differ more on those. These results aren't independent: each hybrid starts from r²SCAN's structures and spins and tries no other charge, and r²SCAN takes HSE06's band edges.", "Across a series of dopants on Ta's site in this crystal, r²SCAN, HSE06 and DD-RSH-CAM mostly agree on the trend of the levels that all three give as values. Among 12 dopants, 37 pairs of those levels have the same charges and lie at least 5% of the gap apart in some functional, and all three put 31 of these pairs in the same order. That leaves out any level that one of them doesn't settle, on which they may agree less. On whether a dopant can turn positive, negative, both or neither anywhere in the gap, they agree for 11 of the 12 whose stable charges all three give."]}, "run_times": {"this_property": ["Our DFT code, r²SCAN single point (14 atoms, 60 k-points): 4 s on 4 vCPUs (AMD EPYC).", "Our DFT code, HSE06 single point with band energies (14 atoms, 36 k-points, bands at 7 k-points): 61 s on 16 vCPUs (AMD EPYC).", "Our DFT code, r²SCAN single point with band energies (14 atoms, 120 k-points, bands at 4 k-points): 8 s on 4 vCPUs (AMD EPYC).", "Our DFT code, r²SCAN DFPT Γ-point phonons, permittivity and Born charges with their ground state (14 atoms, 60 k-points, further k-points of its own for the field's response): 23 s on 16 vCPUs (AMD EPYC).", "pydefect, finite-size charge corrections, 101 runs: 2 to 3 s each on 4 vCPUs, summing to 4.1 min.", "Its runs, timed or not, include those on the perfect crystal, and the semilocal search for the defect's structures."]}}